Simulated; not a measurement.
{"material": "amorphous Ta₀.₈Nd₀.₂O₂.₃ on GaN", "family": "amorphous insulators on GaN and silicon carbide", "design": {"channel": "GaN", "host": "Ta", "guest": "Nd", "share": 0.2, "nitrogen": 0}, "what": "one periodic stack of amorphous Ta₀.₈Nd₀.₂O₂.₃ and GaN(0001), with two interfaces", "formula": "Ga120Nd6Ta24H18N120O78", "method": "Quenched from the melt with the learned potential PET-MAD, and partly relaxed in r²SCAN (our DFT code) with the channel's inner planes held. The barriers use this stack's line-up, HSE06 edges for the channel, and dielectric-dependent PBE0 edges for the vibrating glass. The channel is two mirrored halves, whose backs are capped with hydrogen and face each other across a gap.", "check_against_measurements": {"summary": "Barriers for holes were compared with 18 photoemission values from three groups, mostly of simple oxides on GaN. A change of insulator within one group's values was 0.63 eV off, against 1.03 eV for predicting no change, but among the metal oxides alone it was hardly better than predicting no change. Barriers for electrons failed the same check (1.6 eV off, no better than no change), and oxynitrides, the interface's own dipole and the other properties are unchecked.", "properties": {"barrier for holes": {"bar": "missed, with an error in a change of 0.63 eV, where 0.5 was allowed and predicting no change gives 1.03", "least_change_taken_as_resolved": "0.65 eV"}}, "failed": {"barrier for electrons": "an error in a change of 1.63 eV, against a bar of 0.50 and 1.60 for predicting no change"}}, "known_limit": "Against 12 measured cases on GaN and SiC, ten of this method's conduction edges were within about 0.8 eV, as often high as low. MgO's was about 3 eV too low, and that of an oxide of Al and Ti 1.5 eV too high. So a change in the barrier for electrons between insulators was no better than predicting none. Where our DFT code holds a lanthanide's 4f shell in the core, it uses pslibrary's PAW files with an added f projector. That projector was set by agreement with VASP, so a repeat in VASP isn't wholly independent.", "caveats": ["The learned potential treated Nd as La. DFT has Nd with its 4f shell in the core, so the edges leave out any 4f levels.", "By our own rule, a cell is partly crystallised if its cations' strongest Bragg peak is over half a perfect crystal's. Glassy ones have 0.15 to 0.4 of it, and some lie between.", "The hybrid's gaps of these glasses can miss those of real films by about 2 eV either way. Silica's is 9.9 eV against a measured 8.9 (Afanas'ev and Stesmans, 2000), and MgO's barriers on GaN are 2.3 eV for holes and 0.1 for electrons, against a measured 1.2 and 2.8 (Supardan and colleagues, 2019)."], "against_photoemission": "This very pair wasn't compared. In the check's Ta₂O₅ on GaN, the insulator's conduction edge over the channel's valence edge is 0.78 eV above one group's measured value, and the barrier for holes is 0.44 eV above one group's measured value. This design may miss by another amount.", "quench_ps": 14.1, "partly_crystallised": false, "strongest_bragg_peak_of_the_cations": 0.302, "barriers_ev": {"electrons": 1.462, "holes": 1.018}, "r2scan_gap_at_one_k_point_ev": 2.029, "largest_force_left_ev_angstrom": 0.082, "structure_from_learned_potential": {"lattice_angstrom": [[9.567, 5.524, 0.0], [-9.567, 5.524, 0.0], [0.0, 0.0, 46.518]], "sites_fractional": [["Ga", 0.9953, 0.5, 0.6012], ["Ga", 0.1677, 0.8373, 0.6027], ["Ga", 0.0006, 0.0008, 0.6016], ["Ga", 0.1657, 0.3355, 0.6029], ["Ga", 0.3342, 0.6694, 0.602], ["Ga", 0.3361, 0.1681, 0.6026], ["Ga", 0.4978, 0.498, 0.6027], ["Ga", 0.6629, 0.8316, 0.6019], ["Ga", 0.5013, 0.0004, 0.6028], ["Ga", 0.6665, 0.3353, 0.6027], ["Ga", 0.8366, 0.6717, 0.6017], ["Ga", 0.8326, 0.1676, 0.6051], ["N", 0.1656, 0.6682, 0.5898], ["N", 0.3347, 0.001, 0.589], ["N", 0.1691, 0.1706, 0.5899], ["N", 0.333, 0.5025, 0.5893], ["N", 0.4976, 0.8341, 0.5882], ["N", 0.5007, 0.3337, 0.5885], ["N", 0.6661, 0.6653, 0.5896], ["N", 0.8316, 0.9999, 0.59], ["N", 0.666, 0.1681, 0.5898], ["N", 0.8318, 0.5019, 0.5887], ["N", 0.0024, 0.8351, 0.5878], ["N", 0.998, 0.3336, 0.5892], ["Ga", 0.1667, 0.6672, 0.5473], ["Ga", 0.3338, 0.0002, 0.5473], ["Ga", 0.1674, 0.1675, 0.5474], ["Ga", 0.3333, 0.5003, 0.5473], ["Ga", 0.4996, 0.8336, 0.5467], ["Ga", 0.5003, 0.3332, 0.547], ["Ga", 0.6664, 0.6661, 0.5473], ["Ga", 0.833, 0.0004, 0.5476], ["Ga", 0.6668, 0.1669, 0.5477], ["Ga", 0.8328, 0.5001, 0.5469], ["Ga", 0.0007, 0.8334, 0.5466], ["Ga", 0.9992, 0.3327, 0.5474], ["N", 0.0, 0.5, 0.5336], ["N", 0.1667, 0.8333, 0.5336], ["N", 0.0, 0.0, 0.5336], ["N", 0.1667, 0.3333, 0.5336], ["N", 0.3333, 0.6667, 0.5336], ["N", 0.3333, 0.1667, 0.5336], ["N", 0.5, 0.5, 0.5336], ["N", 0.6667, 0.8333, 0.5336], ["N", 0.5, 0.0, 0.5336], ["N", 0.6667, 0.3333, 0.5336], ["N", 0.8333, 0.6667, 0.5336], ["N", 0.8333, 0.1667, 0.5336], ["Ga", 0.0, 0.5, 0.4915], ["Ga", 0.1667, 0.8333, 0.4915], ["Ga", 0.0, 0.0, 0.4915], ["Ga", 0.1667, 0.3333, 0.4915], ["Ga", 0.3333, 0.6667, 0.4915], ["Ga", 0.3333, 0.1667, 0.4915], ["Ga", 0.5, 0.5, 0.4915], ["Ga", 0.6667, 0.8333, 0.4915], ["Ga", 0.5, 0.0, 0.4915], ["Ga", 0.6667, 0.3333, 0.4915], ["Ga", 0.8333, 0.6667, 0.4915], ["Ga", 0.8333, 0.1667, 0.4915], ["N", 0.1667, 0.6667, 0.4777], ["N", 0.3333, 1.0, 0.4777], ["N", 0.1667, 0.1667, 0.4777], ["N", 0.3333, 0.5, 0.4777], ["N", 0.5, 0.8333, 0.4777], ["N", 0.5, 0.3333, 0.4777], ["N", 0.6667, 0.6667, 0.4777], ["N", 0.8333, 1.0, 0.4777], ["N", 0.6667, 0.1667, 0.4777], ["N", 0.8333, 0.5, 0.4777], ["N", 0.0, 0.8333, 0.4777], ["N", 1.0, 0.3333, 0.4777], ["Ga", 0.1667, 0.6667, 0.4357], ["Ga", 0.3333, 1.0, 0.4357], ["Ga", 0.1667, 0.1667, 0.4357], ["Ga", 0.3333, 0.5, 0.4357], ["Ga", 0.5, 0.8333, 0.4357], ["Ga", 0.5, 0.3333, 0.4357], ["Ga", 0.6667, 0.6667, 0.4357], ["Ga", 0.8333, 1.0, 0.4357], ["Ga", 0.6667, 0.1667, 0.4357], ["Ga", 0.8333, 0.5, 0.4357], ["Ga", 0.0, 0.8333, 0.4357], ["Ga", 1.0, 0.3333, 0.4357], ["N", 0.0, 0.5, 0.4219], ["N", 0.1667, 0.8333, 0.4219], ["N", 0.0, 0.0, 0.4219], ["N", 0.1667, 0.3333, 0.4219], ["N", 0.3333, 0.6667, 0.4219], ["N", 0.3333, 0.1667, 0.4219], ["N", 0.5, 0.5, 0.4219], ["N", 0.6667, 0.8333, 0.4219], ["N", 0.5, 0.0, 0.4219], ["N", 0.6667, 0.3333, 0.4219], ["N", 0.8333, 0.6667, 0.4219], ["N", 0.8333, 0.1667, 0.4219], ["Ga", 0.0, 0.5, 0.3798], ["Ga", 0.1667, 0.8333, 0.3798], ["Ga", 0.0, 0.0, 0.3798], ["Ga", 0.1667, 0.3333, 0.3798], ["Ga", 0.3333, 0.6667, 0.3798], ["Ga", 0.3333, 0.1667, 0.3798], ["Ga", 0.5, 0.5, 0.3798], ["Ga", 0.6667, 0.8333, 0.3798], ["Ga", 0.5, 0.0, 0.3798], ["Ga", 0.6667, 0.3333, 0.3798], ["Ga", 0.8333, 0.6667, 0.3798], ["Ga", 0.8333, 0.1667, 0.3798], ["N", 0.1667, 0.6667, 0.3661], ["N", 0.3333, 1.0, 0.3661], ["N", 0.1667, 0.1667, 0.3661], ["N", 0.3333, 0.5, 0.3661], ["N", 0.5, 0.8333, 0.3661], ["N", 0.5, 0.3333, 0.3661], ["N", 0.6667, 0.6667, 0.3661], ["N", 0.8333, 1.0, 0.3661], ["N", 0.6667, 0.1667, 0.3661], ["N", 0.8333, 0.5, 0.3661], ["N", 0.0, 0.8333, 0.3661], ["N", 1.0, 0.3333, 0.3661], ["H", 0.3333, 1.0, 0.3441], ["H", 0.1667, 0.1667, 0.3441], ["H", 0.3333, 0.5, 0.3441], ["H", 0.5, 0.8333, 0.3441], ["H", 0.6667, 0.6667, 0.3441], ["H", 0.6667, 0.1667, 0.3441], ["H", 0.8333, 0.5, 0.3441], ["H", 0.0, 0.8333, 0.3441], ["H", 1.0, 0.3333, 0.3441], ["Ga", 0.9953, 0.5011, 0.9986], ["Ga", 0.1695, 0.8324, 0.9961], ["Ga", 0.0021, 0.001, 0.0015], ["Ga", 0.1671, 0.3348, 0.0013], ["Ga", 0.3373, 0.6715, 0.0007], ["Ga", 0.3319, 0.1635, 0.0], ["Ga", 0.5029, 0.5019, 0.0016], ["Ga", 0.6735, 0.8402, 0.0052], ["Ga", 0.5026, 0.001, 0.9992], ["Ga", 0.6674, 0.3349, 0.9998], ["Ga", 0.8331, 0.6679, 0.9996], ["Ga", 0.8336, 0.1662, 1.0], ["N", 0.1668, 0.6642, 0.0127], ["N", 0.3334, 0.9987, 0.013], ["N", 0.1689, 0.1687, 0.0144], ["N", 0.3348, 0.5023, 0.0135], ["N", 0.5021, 0.8357, 0.0148], ["N", 0.4979, 0.3324, 0.0132], ["N", 0.6686, 0.6683, 0.0151], ["N", 0.8395, 0.0057, 0.0158], ["N", 0.6695, 0.1693, 0.0137], ["N", 0.8322, 0.5015, 0.0142], ["N", 0.0026, 0.8332, 0.0126], ["N", 0.9997, 0.3358, 0.0126], ["Ga", 0.1662, 0.6666, 0.055], ["Ga", 0.3328, 0.9989, 0.055], ["Ga", 0.1674, 0.167, 0.0561], ["Ga", 0.3336, 0.5007, 0.0559], ["Ga", 0.4994, 0.834, 0.0564], ["Ga", 0.4997, 0.3325, 0.0556], ["Ga", 0.6677, 0.6663, 0.0566], ["Ga", 0.8351, 0.0017, 0.057], ["Ga", 0.667, 0.1669, 0.0555], ["Ga", 0.8333, 0.5001, 0.0557], ["Ga", 0.0009, 0.8327, 0.055], ["Ga", 0.9995, 0.3341, 0.0553], ["N", 0.0, 0.5, 0.0696], ["N", 0.1667, 0.8333, 0.0696], ["N", 0.0, 0.0, 0.0696], ["N", 0.1667, 0.3333, 0.0696], ["N", 0.3333, 0.6667, 0.0696], ["N", 0.3333, 0.1667, 0.0696], ["N", 0.5, 0.5, 0.0696], ["N", 0.6667, 0.8333, 0.0696], ["N", 0.5, 0.0, 0.0696], ["N", 0.6667, 0.3333, 0.0696], ["N", 0.8333, 0.6667, 0.0696], ["N", 0.8333, 0.1667, 0.0696], ["Ga", 0.0, 0.5, 0.1117], ["Ga", 0.1667, 0.8333, 0.1117], ["Ga", 0.0, 0.0, 0.1117], ["Ga", 0.1667, 0.3333, 0.1117], ["Ga", 0.3333, 0.6667, 0.1117], ["Ga", 0.3333, 0.1667, 0.1117], ["Ga", 0.5, 0.5, 0.1117], ["Ga", 0.6667, 0.8333, 0.1117], ["Ga", 0.5, 0.0, 0.1117], ["Ga", 0.6667, 0.3333, 0.1117], ["Ga", 0.8333, 0.6667, 0.1117], ["Ga", 0.8333, 0.1667, 0.1117], ["N", 0.1667, 0.6667, 0.1254], ["N", 0.3333, 1.0, 0.1254], ["N", 0.1667, 0.1667, 0.1254], ["N", 0.3333, 0.5, 0.1254], ["N", 0.5, 0.8333, 0.1254], ["N", 0.5, 0.3333, 0.1254], ["N", 0.6667, 0.6667, 0.1254], ["N", 0.8333, 1.0, 0.1254], ["N", 0.6667, 0.1667, 0.1254], ["N", 0.8333, 0.5, 0.1254], ["N", 0.0, 0.8333, 0.1254], ["N", 1.0, 0.3333, 0.1254], ["Ga", 0.1667, 0.6667, 0.1675], ["Ga", 0.3333, 1.0, 0.1675], ["Ga", 0.1667, 0.1667, 0.1675], ["Ga", 0.3333, 0.5, 0.1675], ["Ga", 0.5, 0.8333, 0.1675], ["Ga", 0.5, 0.3333, 0.1675], ["Ga", 0.6667, 0.6667, 0.1675], ["Ga", 0.8333, 1.0, 0.1675], ["Ga", 0.6667, 0.1667, 0.1675], ["Ga", 0.8333, 0.5, 0.1675], ["Ga", 0.0, 0.8333, 0.1675], ["Ga", 1.0, 0.3333, 0.1675], ["N", 0.0, 0.5, 0.1813], ["N", 0.1667, 0.8333, 0.1813], ["N", 0.0, 0.0, 0.1813], ["N", 0.1667, 0.3333, 0.1813], ["N", 0.3333, 0.6667, 0.1813], ["N", 0.3333, 0.1667, 0.1813], ["N", 0.5, 0.5, 0.1813], ["N", 0.6667, 0.8333, 0.1813], ["N", 0.5, 0.0, 0.1813], ["N", 0.6667, 0.3333, 0.1813], ["N", 0.8333, 0.6667, 0.1813], ["N", 0.8333, 0.1667, 0.1813], ["Ga", 0.0, 0.5, 0.2233], ["Ga", 0.1667, 0.8333, 0.2233], ["Ga", 0.0, 0.0, 0.2233], ["Ga", 0.1667, 0.3333, 0.2233], ["Ga", 0.3333, 0.6667, 0.2233], ["Ga", 0.3333, 0.1667, 0.2233], ["Ga", 0.5, 0.5, 0.2233], ["Ga", 0.6667, 0.8333, 0.2233], ["Ga", 0.5, 0.0, 0.2233], ["Ga", 0.6667, 0.3333, 0.2233], ["Ga", 0.8333, 0.6667, 0.2233], ["Ga", 0.8333, 0.1667, 0.2233], ["N", 0.1667, 0.6667, 0.2371], ["N", 0.3333, 1.0, 0.2371], ["N", 0.1667, 0.1667, 0.2371], ["N", 0.3333, 0.5, 0.2371], ["N", 0.5, 0.8333, 0.2371], ["N", 0.5, 0.3333, 0.2371], ["N", 0.6667, 0.6667, 0.2371], ["N", 0.8333, 1.0, 0.2371], ["N", 0.6667, 0.1667, 0.2371], ["N", 0.8333, 0.5, 0.2371], ["N", 0.0, 0.8333, 0.2371], ["N", 1.0, 0.3333, 0.2371], ["H", 0.3333, 1.0, 0.259], ["H", 0.1667, 0.1667, 0.259], ["H", 0.3333, 0.5, 0.259], ["H", 0.5, 0.8333, 0.259], ["H", 0.6667, 0.6667, 0.259], ["H", 0.6667, 0.1667, 0.259], ["H", 0.8333, 0.5, 0.259], ["H", 0.0, 0.8333, 0.259], ["H", 1.0, 0.3333, 0.259], ["O", 0.5201, 0.009, 0.9608], ["O", 0.1787, 0.8081, 0.9584], ["O", 0.8842, 0.8857, 0.6887], ["Ta", 0.4796, 0.3384, 0.6685], ["O", 0.3248, 0.3174, 0.9112], ["O", 0.6549, 0.9183, 0.6911], ["O", 0.291, 0.7164, 0.7941], ["O", 0.3834, 0.6933, 0.9601], ["O", 0.3555, 0.3121, 0.6961], ["O", 0.2941, 0.5405, 0.7517], ["O", 0.9445, 0.6137, 0.9096], ["Ta", 0.147, 0.5023, 0.6596], ["O", 0.8093, 0.5674, 0.7544], ["O", 0.1852, 0.9812, 0.6903], ["Ta", 0.4584, 0.5061, 0.8243], ["O", 0.1706, 0.0826, 0.785], ["Nd", 0.3076, 0.1707, 0.7383], ["Ta", 0.6304, 0.4755, 0.7674], ["O", 0.4888, 0.1648, 0.6876], ["O", 0.8501, 0.1198, 0.7209], ["O", 0.9924, 0.5081, 0.6426], ["O", 0.1525, 0.3552, 0.6424], ["Ta", 0.5983, 0.8081, 0.879], ["O", 0.5181, 0.9077, 0.8966], ["Ta", 0.0137, 0.8578, 0.6676], ["Ta", 0.4974, 0.8082, 0.6685], ["O", 0.3725, 0.0183, 0.7648], ["O", 0.6607, 0.345, 0.9606], ["O", 0.7552, 0.9152, 0.8556], ["Ta", 0.1864, 0.1963, 0.9389], ["O", 0.7085, 0.8321, 0.9148], ["O", 0.5239, 0.5284, 0.7454], ["Ta", 0.2843, 0.825, 0.7633], ["O", 0.3068, 0.8915, 0.8324], ["O", 0.0913, 0.8007, 0.7791], ["Ta", 0.4053, 0.9517, 0.8689], ["O", 0.0462, 0.2742, 0.8067], ["O", 0.3396, 0.3926, 0.7941], ["Ta", 0.9525, 0.3762, 0.814], ["O", 0.8081, 0.1022, 0.9051], ["Nd", 0.1645, 0.664, 0.9249], ["O", 0.7601, 0.3304, 0.9099], ["Ta", 0.6808, 0.87, 0.8163], ["O", 0.4601, 0.6244, 0.9072], ["O", 0.0442, 0.4469, 0.7742], ["O", 0.2648, 0.7319, 0.875], ["Ta", 0.3442, 0.9981, 0.6688], ["O", 0.3778, 0.8713, 0.6885], ["O", 0.8223, 0.1716, 0.6433], ["O", 0.5027, 0.8231, 0.8436], ["O", 0.0636, 0.5632, 0.8289], ["O", 0.1228, 0.4858, 0.6974], ["Nd", 0.5188, 0.1489, 0.9304], ["O", 0.6977, 0.8534, 0.9649], ["O", 0.3139, 0.5481, 0.8355], ["Ta", 0.8865, 0.2891, 0.8928], ["O", 0.8703, 0.6865, 0.6412], ["O", 0.543, 0.2875, 0.7594], ["O", 0.3716, 0.1636, 0.6418], ["O", 0.8551, 0.8844, 0.8031], ["Ta", 0.8162, 0.5099, 0.9372], ["Nd", 0.7235, 0.1636, 0.6829], ["Ta", 0.2578, 0.6882, 0.8347], ["O", 0.6699, 0.7998, 0.7414], ["O", 0.1739, 0.3253, 0.9611], ["O", 0.9646, 0.9419, 0.7436], ["O", 0.6019, 0.7912, 0.6393], ["O", 0.0577, 0.4089, 0.9059], ["O", 0.461, 0.4497, 0.6408], ["O", 0.568, 0.629, 0.8614], ["Ta", 0.8531, 0.0137, 0.9364], ["O", 0.3137, 0.6626, 0.644], ["Nd", 0.9879, 0.5394, 0.7335], ["O", 0.812, 0.6472, 0.9602], ["Nd", 0.5504, 0.1374, 0.8039], ["O", 0.6501, 0.4945, 0.6856], ["O", 0.4423, 0.6544, 0.6954], ["Ta", 0.4675, 0.668, 0.7356], ["O", 0.78, 0.3207, 0.7988], ["O", 0.5214, 0.5426, 0.9616], ["O", 0.8393, 0.1381, 0.9605], ["O", 0.5592, 0.687, 0.8029], ["Ta", 0.4796, 0.4641, 0.8912], ["Ta", 0.0161, 0.9176, 0.7807], ["O", 0.8905, 0.299, 0.8522], ["O", 0.4891, 0.9728, 0.6429], ["Ta", 0.1756, 0.373, 0.7743], ["O", 0.5487, 0.1149, 0.8528], ["O", 0.0074, 0.0236, 0.9618], ["O", 0.3338, 0.0185, 0.8957], ["O", 0.1495, 0.2529, 0.746], ["O", 0.9605, 0.4997, 0.9591], ["O", 0.4347, 0.3731, 0.8548], ["O", 0.1823, 0.8628, 0.6429], ["O", 0.6629, 0.003, 0.7978], ["O", 0.6289, 0.4753, 0.9087], ["O", 0.445, 0.8189, 0.7468], ["Ta", 0.5416, 0.6995, 0.9451], ["Ta", 0.8148, 0.5196, 0.6689], ["O", 0.9629, 0.6792, 0.6889], ["O", 0.6804, 0.3668, 0.6425], ["O", 0.0304, 0.1012, 0.9139], ["O", 0.3104, 0.1529, 0.9592], ["O", 0.6102, 0.4796, 0.8076], ["Ta", 0.8159, 0.9416, 0.7203], ["O", 0.0153, 0.9785, 0.6398], ["O", 0.8369, 0.4017, 0.6944], ["O", 0.1811, 0.7485, 0.731]]}, "structure_after_r2scan": {"lattice_angstrom": [[9.567, 5.524, 0.0], [-9.567, 5.524, 0.0], [0.0, 0.0, 46.518]], "sites_fractional": [["Ga", 0.9956, 0.4981, 0.6014], ["Ga", 0.1676, 0.8354, 0.6032], ["Ga", 0.9999, 0.9984, 0.6026], ["Ga", 0.1655, 0.3328, 0.603], ["Ga", 0.3345, 0.6674, 0.6025], ["Ga", 0.3364, 0.1661, 0.6031], ["Ga", 0.4976, 0.4958, 0.6036], ["Ga", 0.6628, 0.8291, 0.6028], ["Ga", 0.5019, 0.9986, 0.6033], ["Ga", 0.6665, 0.3331, 0.6029], ["Ga", 0.8368, 0.6699, 0.6022], ["Ga", 0.8334, 0.1661, 0.6047], ["N", 0.1661, 0.6668, 0.59], ["N", 0.3351, 0.9991, 0.5894], ["N", 0.1686, 0.1676, 0.5903], ["N", 0.3335, 0.5006, 0.5896], ["N", 0.4979, 0.8323, 0.5886], ["N", 0.5006, 0.3319, 0.5888], ["N", 0.666, 0.663, 0.59], ["N", 0.8314, 0.997, 0.5901], ["N", 0.666, 0.1662, 0.5898], ["N", 0.832, 0.5004, 0.5889], ["N", 0.0027, 0.8335, 0.5883], ["N", 0.9992, 0.3328, 0.589], ["Ga", 0.1668, 0.6672, 0.5475], ["Ga", 0.3339, 1.0, 0.5475], ["Ga", 0.1673, 0.167, 0.5477], ["Ga", 0.3335, 0.5001, 0.5475], ["Ga", 0.4996, 0.8335, 0.547], ["Ga", 0.5003, 0.3332, 0.5473], ["Ga", 0.6664, 0.6659, 0.5477], ["Ga", 0.8329, 0.9998, 0.5479], ["Ga", 0.6666, 0.1666, 0.5478], ["Ga", 0.8328, 0.4999, 0.5471], ["Ga", 0.0006, 0.8334, 0.5469], ["Ga", 0.9996, 0.3328, 0.5473], ["N", 0.0, 0.5, 0.5336], ["N", 0.1667, 0.8333, 0.5336], ["N", 0.0, 0.0, 0.5336], ["N", 0.1667, 0.3333, 0.5336], ["N", 0.3333, 0.6667, 0.5336], ["N", 0.3333, 0.1667, 0.5336], ["N", 0.5, 0.5, 0.5336], ["N", 0.6667, 0.8333, 0.5336], ["N", 0.5, 0.0, 0.5336], ["N", 0.6667, 0.3333, 0.5336], ["N", 0.8333, 0.6667, 0.5336], ["N", 0.8333, 0.1667, 0.5336], ["Ga", 0.0, 0.5, 0.4915], ["Ga", 0.1667, 0.8333, 0.4915], ["Ga", 0.0, 0.0, 0.4915], ["Ga", 0.1667, 0.3333, 0.4915], ["Ga", 0.3333, 0.6667, 0.4915], ["Ga", 0.3333, 0.1667, 0.4915], ["Ga", 0.5, 0.5, 0.4915], ["Ga", 0.6667, 0.8333, 0.4915], ["Ga", 0.5, 0.0, 0.4915], ["Ga", 0.6667, 0.3333, 0.4915], ["Ga", 0.8333, 0.6667, 0.4915], ["Ga", 0.8333, 0.1667, 0.4915], ["N", 0.1667, 0.6667, 0.4777], ["N", 0.3333, 1.0, 0.4777], ["N", 0.1667, 0.1667, 0.4777], ["N", 0.3333, 0.5, 0.4777], ["N", 0.5, 0.8333, 0.4777], ["N", 0.5, 0.3333, 0.4777], ["N", 0.6667, 0.6667, 0.4777], ["N", 0.8333, 1.0, 0.4777], ["N", 0.6667, 0.1667, 0.4777], ["N", 0.8333, 0.5, 0.4777], ["N", 0.0, 0.8333, 0.4777], ["N", 1.0, 0.3333, 0.4777], ["Ga", 0.1667, 0.6667, 0.4357], ["Ga", 0.3333, 1.0, 0.4357], ["Ga", 0.1667, 0.1667, 0.4357], ["Ga", 0.3333, 0.5, 0.4357], ["Ga", 0.5, 0.8333, 0.4357], ["Ga", 0.5, 0.3333, 0.4357], ["Ga", 0.6667, 0.6667, 0.4357], ["Ga", 0.8333, 1.0, 0.4357], ["Ga", 0.6667, 0.1667, 0.4357], ["Ga", 0.8333, 0.5, 0.4357], ["Ga", 0.0, 0.8333, 0.4357], ["Ga", 1.0, 0.3333, 0.4357], ["N", 0.0, 0.5, 0.4219], ["N", 0.1667, 0.8333, 0.4219], ["N", 0.0, 0.0, 0.4219], ["N", 0.1667, 0.3333, 0.4219], ["N", 0.3333, 0.6667, 0.4219], ["N", 0.3333, 0.1667, 0.4219], ["N", 0.5, 0.5, 0.4219], ["N", 0.6667, 0.8333, 0.4219], ["N", 0.5, 0.0, 0.4219], ["N", 0.6667, 0.3333, 0.4219], ["N", 0.8333, 0.6667, 0.4219], ["N", 0.8333, 0.1667, 0.4219], ["Ga", 0.0, 0.5, 0.3798], ["Ga", 0.1667, 0.8333, 0.3798], ["Ga", 0.0, 0.0, 0.3798], ["Ga", 0.1667, 0.3333, 0.3798], ["Ga", 0.3333, 0.6667, 0.3798], ["Ga", 0.3333, 0.1667, 0.3798], ["Ga", 0.5, 0.5, 0.3798], ["Ga", 0.6667, 0.8333, 0.3798], ["Ga", 0.5, 0.0, 0.3798], ["Ga", 0.6667, 0.3333, 0.3798], ["Ga", 0.8333, 0.6667, 0.3798], ["Ga", 0.8333, 0.1667, 0.3798], ["N", 0.1667, 0.6667, 0.3661], ["N", 0.3333, 1.0, 0.3661], ["N", 0.1667, 0.1667, 0.3661], ["N", 0.3333, 0.5, 0.3661], ["N", 0.5, 0.8333, 0.3661], ["N", 0.5, 0.3333, 0.3661], ["N", 0.6667, 0.6667, 0.3661], ["N", 0.8333, 1.0, 0.3661], ["N", 0.6667, 0.1667, 0.3661], ["N", 0.8333, 0.5, 0.3661], ["N", 0.0, 0.8333, 0.3661], ["N", 1.0, 0.3333, 0.3661], ["H", 0.3333, 1.0, 0.3441], ["H", 0.1667, 0.1667, 0.3441], ["H", 0.3333, 0.5, 0.3441], ["H", 0.5, 0.8333, 0.3441], ["H", 0.6667, 0.6667, 0.3441], ["H", 0.6667, 0.1667, 0.3441], ["H", 0.8333, 0.5, 0.3441], ["H", 0.0, 0.8333, 0.3441], ["H", 1.0, 0.3333, 0.3441], ["Ga", 0.9935, 0.5004, 0.9982], ["Ga", 0.1677, 0.832, 0.9958], ["Ga", 0.0011, 0.0007, 0.0011], ["Ga", 0.1664, 0.3341, 0.0011], ["Ga", 0.3346, 0.6708, 0.0006], ["Ga", 0.3314, 0.1636, 0.9997], ["Ga", 0.5023, 0.5037, 0.0014], ["Ga", 0.6725, 0.8396, 0.005], ["Ga", 0.5016, 0.0003, 0.999], ["Ga", 0.6657, 0.3346, 0.9998], ["Ga", 0.8322, 0.6674, 0.9997], ["Ga", 0.8327, 0.166, 0.0], ["N", 0.1646, 0.6635, 0.0126], ["N", 0.3326, 0.9986, 0.0129], ["N", 0.1683, 0.1681, 0.0142], ["N", 0.3335, 0.5021, 0.0135], ["N", 0.5008, 0.8347, 0.0148], ["N", 0.4969, 0.3336, 0.0131], ["N", 0.6683, 0.6685, 0.0151], ["N", 0.8387, 0.0055, 0.0157], ["N", 0.6686, 0.1692, 0.0136], ["N", 0.8311, 0.5008, 0.0142], ["N", 0.0015, 0.8332, 0.0127], ["N", 0.9993, 0.3357, 0.0125], ["Ga", 0.1657, 0.6664, 0.0548], ["Ga", 0.3327, 0.999, 0.0549], ["Ga", 0.1673, 0.1667, 0.0559], ["Ga", 0.3334, 0.5007, 0.0558], ["Ga", 0.4993, 0.8339, 0.0563], ["Ga", 0.4995, 0.3328, 0.0555], ["Ga", 0.6676, 0.6664, 0.0566], ["Ga", 0.8351, 0.0018, 0.0569], ["Ga", 0.6668, 0.1669, 0.0554], ["Ga", 0.8332, 0.5001, 0.0556], ["Ga", 0.0008, 0.8329, 0.0549], ["Ga", 0.9995, 0.3342, 0.0552], ["N", 0.0, 0.5, 0.0696], ["N", 0.1667, 0.8333, 0.0696], ["N", 0.0, 0.0, 0.0696], ["N", 0.1667, 0.3333, 0.0696], ["N", 0.3333, 0.6667, 0.0696], ["N", 0.3333, 0.1667, 0.0696], ["N", 0.5, 0.5, 0.0696], ["N", 0.6667, 0.8333, 0.0696], ["N", 0.5, 0.0, 0.0696], ["N", 0.6667, 0.3333, 0.0696], ["N", 0.8333, 0.6667, 0.0696], ["N", 0.8333, 0.1667, 0.0696], ["Ga", 0.0, 0.5, 0.1117], ["Ga", 0.1667, 0.8333, 0.1117], ["Ga", 0.0, 0.0, 0.1117], ["Ga", 0.1667, 0.3333, 0.1117], ["Ga", 0.3333, 0.6667, 0.1117], ["Ga", 0.3333, 0.1667, 0.1117], ["Ga", 0.5, 0.5, 0.1117], ["Ga", 0.6667, 0.8333, 0.1117], ["Ga", 0.5, 0.0, 0.1117], ["Ga", 0.6667, 0.3333, 0.1117], ["Ga", 0.8333, 0.6667, 0.1117], ["Ga", 0.8333, 0.1667, 0.1117], ["N", 0.1667, 0.6667, 0.1254], ["N", 0.3333, 1.0, 0.1254], ["N", 0.1667, 0.1667, 0.1254], ["N", 0.3333, 0.5, 0.1254], ["N", 0.5, 0.8333, 0.1254], ["N", 0.5, 0.3333, 0.1254], ["N", 0.6667, 0.6667, 0.1254], ["N", 0.8333, 1.0, 0.1254], ["N", 0.6667, 0.1667, 0.1254], ["N", 0.8333, 0.5, 0.1254], ["N", 0.0, 0.8333, 0.1254], ["N", 1.0, 0.3333, 0.1254], ["Ga", 0.1667, 0.6667, 0.1675], ["Ga", 0.3333, 1.0, 0.1675], ["Ga", 0.1667, 0.1667, 0.1675], ["Ga", 0.3333, 0.5, 0.1675], ["Ga", 0.5, 0.8333, 0.1675], ["Ga", 0.5, 0.3333, 0.1675], ["Ga", 0.6667, 0.6667, 0.1675], ["Ga", 0.8333, 1.0, 0.1675], ["Ga", 0.6667, 0.1667, 0.1675], ["Ga", 0.8333, 0.5, 0.1675], ["Ga", 0.0, 0.8333, 0.1675], ["Ga", 1.0, 0.3333, 0.1675], ["N", 0.0, 0.5, 0.1813], ["N", 0.1667, 0.8333, 0.1813], ["N", 0.0, 0.0, 0.1813], ["N", 0.1667, 0.3333, 0.1813], ["N", 0.3333, 0.6667, 0.1813], ["N", 0.3333, 0.1667, 0.1813], ["N", 0.5, 0.5, 0.1813], ["N", 0.6667, 0.8333, 0.1813], ["N", 0.5, 0.0, 0.1813], ["N", 0.6667, 0.3333, 0.1813], ["N", 0.8333, 0.6667, 0.1813], ["N", 0.8333, 0.1667, 0.1813], ["Ga", 0.0, 0.5, 0.2233], ["Ga", 0.1667, 0.8333, 0.2233], ["Ga", 0.0, 0.0, 0.2233], ["Ga", 0.1667, 0.3333, 0.2233], ["Ga", 0.3333, 0.6667, 0.2233], ["Ga", 0.3333, 0.1667, 0.2233], ["Ga", 0.5, 0.5, 0.2233], ["Ga", 0.6667, 0.8333, 0.2233], ["Ga", 0.5, 0.0, 0.2233], ["Ga", 0.6667, 0.3333, 0.2233], ["Ga", 0.8333, 0.6667, 0.2233], ["Ga", 0.8333, 0.1667, 0.2233], ["N", 0.1667, 0.6667, 0.2371], ["N", 0.3333, 1.0, 0.2371], ["N", 0.1667, 0.1667, 0.2371], ["N", 0.3333, 0.5, 0.2371], ["N", 0.5, 0.8333, 0.2371], ["N", 0.5, 0.3333, 0.2371], ["N", 0.6667, 0.6667, 0.2371], ["N", 0.8333, 1.0, 0.2371], ["N", 0.6667, 0.1667, 0.2371], ["N", 0.8333, 0.5, 0.2371], ["N", 0.0, 0.8333, 0.2371], ["N", 1.0, 0.3333, 0.2371], ["H", 0.3333, 1.0, 0.259], ["H", 0.1667, 0.1667, 0.259], ["H", 0.3333, 0.5, 0.259], ["H", 0.5, 0.8333, 0.259], ["H", 0.6667, 0.6667, 0.259], ["H", 0.6667, 0.1667, 0.259], ["H", 0.8333, 0.5, 0.259], ["H", 0.0, 0.8333, 0.259], ["H", 1.0, 0.3333, 0.259], ["O", 0.5183, 0.0052, 0.9608], ["O", 0.1721, 0.8072, 0.9581], ["O", 0.8826, 0.8774, 0.6907], ["Ta", 0.4802, 0.3334, 0.6694], ["O", 0.3288, 0.3284, 0.9115], ["O", 0.658, 0.9238, 0.6902], ["O", 0.2715, 0.707, 0.7962], ["O", 0.3723, 0.6922, 0.9601], ["O", 0.3576, 0.3059, 0.6974], ["O", 0.2963, 0.5391, 0.753], ["O", 0.9368, 0.6112, 0.9093], ["Ta", 0.1472, 0.4969, 0.6594], ["O", 0.8079, 0.5425, 0.7528], ["O", 0.1838, 0.9768, 0.691], ["Ta", 0.4604, 0.5158, 0.8246], ["O", 0.1658, 0.0936, 0.7866], ["Nd", 0.2914, 0.1607, 0.7388], ["Ta", 0.6328, 0.4754, 0.7671], ["O", 0.4914, 0.1603, 0.6874], ["O", 0.8503, 0.1307, 0.7187], ["O", 0.9932, 0.5054, 0.6426], ["O", 0.1546, 0.3504, 0.6425], ["Ta", 0.5946, 0.8188, 0.8788], ["O", 0.5193, 0.9257, 0.8959], ["Ta", 0.0098, 0.8521, 0.6686], ["Ta", 0.4976, 0.8049, 0.6692], ["O", 0.3563, 0.0141, 0.7659], ["O", 0.6545, 0.3426, 0.9606], ["O", 0.7486, 0.9252, 0.8552], ["Ta", 0.1907, 0.1988, 0.9381], ["O", 0.7039, 0.8407, 0.9147], ["O", 0.5473, 0.5581, 0.7478], ["Ta", 0.263, 0.819, 0.7664], ["O", 0.2867, 0.8831, 0.8339], ["O", 0.0805, 0.8098, 0.782], ["Ta", 0.3997, 0.9599, 0.868], ["O", 0.0344, 0.2724, 0.8068], ["O", 0.3338, 0.3959, 0.7961], ["Ta", 0.9398, 0.3745, 0.8134], ["O", 0.8145, 0.1089, 0.905], ["Nd", 0.1512, 0.6591, 0.9245], ["O", 0.7477, 0.3238, 0.91], ["Ta", 0.6708, 0.8786, 0.8162], ["O", 0.4589, 0.6333, 0.9069], ["O", 0.04, 0.4486, 0.7742], ["O", 0.2593, 0.735, 0.8773], ["Ta", 0.342, 0.9933, 0.6691], ["O", 0.3743, 0.8653, 0.6887], ["O", 0.8301, 0.1717, 0.6428], ["O", 0.4941, 0.8286, 0.844], ["O", 0.0516, 0.5544, 0.8312], ["O", 0.1291, 0.4839, 0.6972], ["Nd", 0.5158, 0.1479, 0.9308], ["O", 0.6952, 0.8552, 0.965], ["O", 0.3125, 0.5517, 0.8378], ["Ta", 0.8785, 0.2908, 0.8916], ["O", 0.8684, 0.6815, 0.6418], ["O", 0.5166, 0.2853, 0.7605], ["O", 0.3699, 0.1597, 0.6423], ["O", 0.8458, 0.8946, 0.8037], ["Ta", 0.8088, 0.5073, 0.937], ["Nd", 0.7179, 0.1598, 0.6807], ["Ta", 0.2451, 0.6823, 0.8371], ["O", 0.6706, 0.8284, 0.7431], ["O", 0.1739, 0.3226, 0.9611], ["O", 0.9654, 0.956, 0.7445], ["O", 0.6004, 0.784, 0.6399], ["O", 0.0491, 0.4144, 0.9046], ["O", 0.4643, 0.4473, 0.6417], ["O", 0.5696, 0.6401, 0.8613], ["Ta", 0.8551, 0.0169, 0.9363], ["O", 0.3141, 0.6585, 0.6443], ["Nd", 0.9875, 0.5238, 0.7316], ["O", 0.8097, 0.6447, 0.9606], ["Nd", 0.5426, 0.1405, 0.8009], ["O", 0.6516, 0.4846, 0.6868], ["O", 0.4471, 0.6627, 0.6982], ["Ta", 0.4678, 0.6797, 0.7387], ["O", 0.7678, 0.3249, 0.7977], ["O", 0.5193, 0.5527, 0.9619], ["O", 0.8405, 0.1397, 0.9607], ["O", 0.5487, 0.6963, 0.8028], ["Ta", 0.4826, 0.4749, 0.891], ["Ta", 0.0091, 0.9297, 0.7823], ["O", 0.8733, 0.2919, 0.851], ["O", 0.4927, 0.9724, 0.6436], ["Ta", 0.1711, 0.372, 0.7753], ["O", 0.5348, 0.1174, 0.8492], ["O", 0.0069, 0.0221, 0.9615], ["O", 0.3386, 0.0356, 0.8953], ["O", 0.1462, 0.2548, 0.7466], ["O", 0.9561, 0.4968, 0.9587], ["O", 0.4409, 0.3837, 0.8548], ["O", 0.1816, 0.8589, 0.6434], ["O", 0.6525, 0.0111, 0.7973], ["O", 0.6311, 0.4864, 0.9093], ["O", 0.4307, 0.8193, 0.7504], ["Ta", 0.5353, 0.7072, 0.945], ["Ta", 0.8158, 0.5135, 0.669], ["O", 0.9634, 0.6719, 0.6892], ["O", 0.68, 0.3592, 0.6428], ["O", 0.0332, 0.1042, 0.9139], ["O", 0.3149, 0.155, 0.9588], ["O", 0.6151, 0.4976, 0.8068], ["Ta", 0.8167, 0.9525, 0.7201], ["O", 0.0111, 0.9729, 0.6408], ["O", 0.8401, 0.3924, 0.6933], ["O", 0.1649, 0.7406, 0.7338]]}, "definitions": "The barrier for holes is the channel's valence edge less the insulator's, and that for electrons is the insulator's conduction edge less the channel's. By our own rule, the glass's valence edge passes over one filled level for every 20 anions, which in oxides usually puts it 0.2 to 0.7 eV under the highest, and with nitrogen can put it further. Its conduction edge passes over up to as many empty levels that are spread over fewer than ten atoms.", "run_times": ["r²SCAN and HSE06 on the channel's crystal in our DFT code (4 atoms): 11 s on 16 vCPUs (Intel Xeon).", "melt, quench and vibrations of the glass with PET-MAD, 6 runs (99 atoms): 1,035 to 1,217 s each on 4 vCPUs (Intel Xeon).", "r²SCAN relaxation of the glass in our DFT code, 6 runs (99 atoms): 221 to 870 s each on 16 vCPUs (AMD EPYC, Intel Xeon).", "levels of the glass in our DFT code, once with HSE06 and twice with dielectric-dependent PBE0, 6 runs (99 atoms): 238 to 509 s each on 16 vCPUs (AMD EPYC, Intel Xeon).", "melt and quench of the insulator on the channel with PET-MAD, 10 runs (276 atoms): 773 to 1,729 s each on 16 vCPUs (AMD EPYC, Intel Xeon).", "r²SCAN relaxation of the stack in our DFT code, 10 runs (366 atoms): 447 to 1,585 s each on 16 vCPUs (AMD EPYC, Intel Xeon)."]}